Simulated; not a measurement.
{"subject": "Diffusion of one Os adatom on Fe(110)", "series": ["Adatoms on Fe(110), in which the adatom changes", "Os adatoms on metals' bcc (110) faces, in which the substrate's metal changes"], "substrate": "The cell has Fe₆₄ and one adatom, in 9.91 × 9.91 Å at 109°, and is 21.6 Å high. It was cut from the bcc crystal (a = 2.861 Å in RPBE), with close-packed rows along x, and its lowest 32 atoms are held. In RPBE the slab's moments of over 0.3 μB are all parallel. The clean slab was relaxed in each semilocal method, also from one random shake, which found nothing lower by over 0.02 eV. No other reconstruction was tried, whatever the real face does.", "method": {"RPBE": "Plane-wave PAW in the DFT code, with a cutoff of 420 eV (the middle of a smooth one), 3 × 3 k-points centred on Γ, Gaussian smearing of 0.15 eV extrapolated to zero, and a dipole correction. Spin is collinear, with a free moment. Each site and saddle is converged to 0.03 eV/Å on DFT's own forces, and each saddle's DFT curvature along its path is negative or nearly zero, unless a doubt says otherwise. Forces had an SCF tolerance of 1e-6 eV an atom, which is looser than the default. Each energy had the default, and the program's search for lower electronic states. In a magnetic slab that search keeps the order of the slab's moments.", "r²SCAN+rVV10": "Converged in the same way at its own lattice constant (-0.2%), with a cutoff of 570 eV. Its points began at RPBE's, and it had no search of its own for other sites or paths.", "search": "The learned potential PET-OMat-S v1.0.0, corrected to this case's 10 RPBE points, proposed the structures. From 6 unlike places it found 1 site and traced 2 paths between sites, and 2 exchanges with one surface atom, of which DFT followed the lowest if it came within about 0.6 eV of the hops. Every energy here is DFT's, but which sites a saddle joins, and the stability of each point in other directions, rest on that corrected potential. An exchange that DFT didn't follow can still end far below the adatom's lowest site.", "left_out": "The energies have no zero-point or thermal part, and no spin–orbit coupling. The cell is neutral, and the surface has no defects but those named."}, "known_errors": ["Against 87 measured barriers on flat faces, mostly of metals, r²SCAN+rVV10's median error is 26% (0.08 eV), more often too high than too low, which misses our mark of 20%. Between cases that share an adatom or a substrate and differ by over 0.1 eV, it has the right order in 169 of 186 pairs, with a mean error of 47% of the mean difference. The measurements have errors too, and those of different laboratories sometimes differ severalfold. On the 67 that all three have, the median errors are 25% in r²SCAN+rVV10, 26% in PBEsol and 19% in RPBE.", "Against 26 measured adsorption energies of metal atoms, nearly all on metals, r²SCAN+rVV10's median error is 26% (0.53 eV; always guessing the measured median gives 15%), and it binds too strongly in 21. That misses our mark of 10%.", "A harder search from other starts, begun on another potential, was made for 24 random cases of this sort. It changed none of 31 barriers by over 0.03 eV, and 2 more had a value in only one of the searches. Rearranged structures are only met by chance, and it met one over 0.1 eV below the usual search's lowest in 1 of those cases. In one its lowest site was 1.6 eV (20%) higher.", "In 15 random cases on flat metals, two more layers with a finer k-mesh and more vacuum changed barriers by a mean of 0.01 eV (2% of their mean size) and at most 0.03 eV, and adsorption energies by a mean of 0.04 eV (1% or less of their mean size) and at most 0.14 eV. In 1 case the larger cell gave no barrier. In one more the two cells' lowest sites were unlike structures, 2.8 eV apart.", "In 11 random cases on flat metals, a wider cell changed barriers by a mean of 0.01 eV (3% of their mean size) and at most 0.07 eV, and adsorption energies by a mean of 0.04 eV (1% of their mean size) and at most 0.11 eV. In one more the two cells' lowest sites were unlike structures, 1.1 eV apart."], "meanings": "An adsorption energy is from the clean slab and the free atom, and is negative where the atom binds. A barrier for hopping is the highest saddle on the lowest route that was found from the adatom's lowest site to a copy of it, less that site's energy. A structure counts as rearranged, and not as a site, if an atom of the slab has left its place, or if the adatom lies over 2 Å below where it would touch the slab from above (by covalent radii).", "energies_eV": {"barrier for hopping, in the easiest direction": {"RPBE": 0.384, "r²SCAN+rVV10": 0.406}, "adsorption energy": {"RPBE": -5.648, "r²SCAN+rVV10": -6.264}}, "rates_per_second": {"about": "At 25, 100, 250 and 400 °C, for crossing one copy of that saddle from the site that its barrier counts from, by transition-state theory with no tunnelling or recrossing. Every method takes RPBE's prefactors, which treat the adatom alone, on a held slab, as a quantum harmonic oscillator. The prefactors haven't been checked against measurements, and an error of 0.1 eV in a barrier changes a rate 49-fold at 25 °C and 5.6-fold at 400 °C.", "hopping, in the easiest direction": {"prefactor": "1.6e12, 1.6e12, 1.6e12, 1.6e12 (from vibrations of 1.4, 2.8 and 4.6 THz at the site, and 2.4 and 4.7 THz across the saddle)", "RPBE": "5.2e5, 1.0e7, 3.2e8, 2.1e9", "r²SCAN+rVV10": "2.2e5, 5.2e6, 2.0e8, 1.5e9"}}, "routes_in_RPBE": {"barrier for hopping, in the easiest direction": "Routes of this height span the whole plane. On the corrected potential one of them has 1 move, of 2.5 Å, and advances by (-0.8, 2.3) Å."}, "sites_and_saddles_in_RPBE": {"lowest site": {"place": "a long bridge (the lattice's own site)", "nearest_neighbours_A": "2 Fe at 2.29, 2 Fe at 2.50", "height_over_the_clean_slab's_outermost_atom_A": 1.61, "most_displaced_atom_of_the_slab": "Fe, by 0.14 Å", "adatom's_Bader_charge_e": -0.5, "adatom's_Hirshfeld_moment_muB_along_the_top_layer's": 0.26, "change_in_the_work_function_eV": -0.25, "atoms_around_the_adatom_A": "Os 0.00 0.00 0.00; Fe -0.89 -1.26 -1.69; Fe 0.89 1.26 -1.69; Fe -1.60 1.13 -1.54; Fe 1.61 -1.13 -1.54; Fe 0.00 0.00 -3.66; Fe 0.00 3.51 -1.59; Fe -3.31 -1.17 -1.59; Fe 0.00 -3.51 -1.59; Fe 3.31 1.17 -1.59"}, "saddle of the hop": {"energy_over_the_lowest_site_eV": 0.384, "place": "a short bridge", "nearest_neighbours_A": "2 Fe at 2.21", "height_over_the_clean_slab's_outermost_atom_A": 1.62, "most_displaced_atom_of_the_slab": "Fe, by 0.18 Å", "adatom's_Bader_charge_e": -0.47, "adatom's_Hirshfeld_moment_muB_along_the_top_layer's": 0.22, "change_in_the_work_function_eV": -0.26, "adatom's_rough_share_of_the_motion_along_the_path": 0.96, "atoms_around_the_adatom_A": "Os 0.00 0.00 0.00; Fe 1.36 -0.04 -1.74; Fe -1.36 0.04 -1.74; Fe -0.40 -2.23 -1.51; Fe 0.40 2.23 -1.51; Fe 2.09 -2.34 -1.60; Fe -2.09 2.34 -1.60; Fe 0.41 -1.18 -3.67; Fe -0.41 1.18 -3.67; Fe 2.88 2.31 -1.62; Fe -2.88 -2.31 -1.62; Fe 3.73 -0.03 -1.61; Fe -3.73 0.03 -1.61"}}, "clean_surface": {"work_function_eV": {"RPBE": 4.62, "r²SCAN+rVV10": 4.99}, "top_layer's_d_band_centre_from_the_Fermi_level_eV": {"RPBE": {"Fe": -0.7}}, "largest_Hirshfeld_moment_of_an_atom_muB": {"RPBE": 2.73, "r²SCAN+rVV10": 2.88}}, "free_atom": {"moment_muB": {"RPBE": 4.0, "r²SCAN+rVV10": 4.0}}, "run_times": ["r²SCAN+rVV10 relaxation of a bulk metal in the DFT code (1 atoms): 10 s on 8 vCPUs (AMD EPYC).", "r²SCAN+rVV10 relaxation of a clean slab (64 atoms): 313 s on 16 vCPUs (AMD EPYC).", "RPBE relaxation of a bulk metal in the DFT code (1 atoms): 7 s on 8 vCPUs (AMD EPYC).", "RPBE relaxation of a clean slab, 2 runs (64 atoms): 170 to 349 s each on 16 vCPUs (Intel Xeon).", "search for sites and paths on the learned potential PET-OMat-S v1.0.0 (65 atoms): 120 s on 8 vCPUs (AMD EPYC).", "RPBE single points that steer the search in the DFT code, 2 runs (65 atoms): 14 s each on one H100.", "search for sites and paths on the learned potential PET-OMat-S v1.0.0, corrected to the DFT points so far, 2 runs (65 atoms): 155 to 188 s each on 8 vCPUs (AMD EPYC, Intel Xeon).", "RPBE points that settle a minimum, and its search for lower states, in the DFT code (65 atoms): 27 s on one H100.", "RPBE points that settle a saddle, and its search for lower states, in the DFT code (65 atoms): 45 s on one H100.", "RPBE single point of a clean slab, with the search for lower states, in the DFT code (64 atoms): 142 s on 16 vCPUs (AMD EPYC).", "RPBE states of a free atom in the DFT code (1 atoms): 55 s on 8 vCPUs (AMD EPYC).", "RPBE single points for the adatom's vibrations in the DFT code, 2 runs (65 atoms): 25 to 27 s each on one H100.", "r²SCAN+rVV10 single point of a clean slab, with the search for lower states, in the DFT code (64 atoms): 31 s on one H100.", "r²SCAN+rVV10 states of a free atom in the DFT code (1 atoms): 363 s on 8 vCPUs (AMD EPYC).", "r²SCAN+rVV10 points that settle a minimum, and its search for lower states, in the DFT code (65 atoms): 39 s on one H100.", "r²SCAN+rVV10 points that settle a saddle, and its search for lower states, in the DFT code (65 atoms): 52 s on one H100."]}